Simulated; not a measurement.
{"formula": "Tl2CaMnCl6", "space_group": "R-3", "property": "altermagnetism and spin splitting", "method": {"name": "r²SCAN+U+rVV10 (U = 1.7 eV on Mn)", "program": "dft", "known_error": "Its classing of a given order agreed with a second analysis for all 137 antiferromagnets in our tests, so it is as sure as the calculated order and structure."}, "notes": ["In the calculated order, spins are opposed in all of the Mn–Mn pairs at 7.15 Å and in none at 7.32 Å. The real crystal's pattern can be another.", "The values leave out spin–orbit coupling.", "The remaining notes are on the crystal's structure and ground state.", "In our tests on five chlorides and bromides, the gap in r²SCAN with a U was up to 1.5 eV too narrow.", "With spin–orbit coupling a gap in r²SCAN+U+rVV10 is usually too narrow, so it needn't be nearer the real one than the gap without.", "r²SCAN+U+rVV10 can choose the wrong magnetic order, or give one to a crystal that really has none."], "structure": {"cell": {"a": 7.323, "c": 17.309}, "sites": [["Tl", "6c", 0, 0, 0.2566], ["Ca", "3a", 0, 0, 0], ["Mn", "3b", 0, 0, 0.5], ["Cl", "18f", 0.0146, 0.442, 0.2491]], "relaxed_in": "r²SCAN+U+rVV10 (U = 1.7 eV on Mn)", "starting_structure": "a calculated one from the Alexandria database"}, "values": {"is_altermagnet": false, "largest_spin_moment_within_a_sphere_μB": 4.48}, "ground_state": {"method": "r²SCAN+U+rVV10", "program": "dft", "energy_above_hull_meV_per_atom": 19, "magnetic_order": "antiferromagnetic"}, "notes_on_the_results": {"notes": ["It isn't an altermagnet, since a translation takes one spin's atoms to the other's, which makes the two spins' bands the same at every k-point. None of the orders that were searched is one.", "The remaining notes are on the crystal's structure and ground state.", "The spins lie 7.2 Å or more apart and hardly couple, so they would be paramagnetic at all but the lowest temperatures."]}}